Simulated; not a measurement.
{"formula": "Mo3N2Cl11", "space_group": "Pca2_1", "property": "refractive index and optical absorption", "method": {"name": "r²SCAN+U+rVV10 by independent particles, moved to HSE06's gap, without excitons, local fields, phonons or spin–orbit coupling", "program": "dft", "known_error": "We have no test on magnets, and in our tests on 54 other crystals with direct gaps over 1.2 eV, it missed the refractive index measured below the gap by 3% on average."}, "notes": ["In a magnet one shift for all transitions is crude, and those within an ion's own shell, which colour many such crystals, are missing. Local fields would lower the index and the absorption most for light polarised perpendicular to its chains.", "The onsets share the error of HSE06's gap. In our one test on a magnet of a 4d or 5d metal HSE06's gap was about 2 eV wider than the measured one, and in 44 magnetic insulators of 3d metals it missed by 0.7 eV on average.", "The remaining notes are on the crystal's structure and ground state.", "r²SCAN+U+rVV10 can choose the wrong magnetic order, or give one to a crystal that really has none.", "A U can give moments to a compound with one d electron that really has none, as it does the metal SrVO₃, and VO₂, whose ions really pair."], "caution": "Some of these results are doubtful; see the notes after them.", "structure": {"cell": {"a": 12.552, "b": 9.875, "c": 13.436}, "sites": [["Mo", "4a", 0.0324, 0.1736, 0], ["Mo", "4a", 0.1814, 0.3797, 0.1881], ["Mo", "4a", 0.232, 0.7147, 0.6066], ["N", "4a", 0.1072, 0.2829, 0.114], ["N", "4a", 0.1161, 0.7598, 0.5559], ["Cl", "4a", 0.0079, 0.0181, 0.1228], ["Cl", "4a", 0.0266, 0.3774, 0.922], ["Cl", "4a", 0.0474, 0.9527, 0.3788], ["Cl", "4a", 0.0788, 0.5819, 0.1762], ["Cl", "4a", 0.1135, 0.3292, 0.3391], ["Cl", "4a", 0.1549, 0.7692, 0.9809], ["Cl", "4a", 0.1698, 0.249, 0.6999], ["Cl", "4a", 0.174, 0.5862, 0.7498], ["Cl", "4a", 0.1996, 0.111, 0.9502], ["Cl", "4a", 0.2293, 0.482, 0.5356], ["Cl", "4a", 0.2414, 0.8951, 0.2066]], "relaxed_in": "r²SCAN+U+rVV10 (U = 2.7 eV on Mo)", "starting_structure": "a measured one from the Crystallography Open Database"}, "values": {"refractive_index_at_long_wavelengths": 2.23, "electronic_permittivity": 4.97, "refractive_index_at_589_nm": 2.6, "refractive_index_at_589_nm_by_polarisation": {"along a": 2.55, "along b": 2.62, "along c": 2.62}, "birefringence_at_long_wavelengths": 0.04, "birefringence_at_589_nm": 0.066, "abbe_number": null, "onset_of_direct_absorption_at_1_per_μm_eV": 2.07, "onset_above_band_gap_eV": 0.61, "onset_of_direct_absorption_at_10_per_μm_eV": 2.65, "direct_absorption_at_589_nm_per_μm": 1.6, "efficiency_of_an_ideal_solar_cell_0.5_μm_thick_by_direct_absorption_percent": 17.2}, "ground_state": {"method": "r²SCAN+U+rVV10", "program": "dft", "energy_above_hull_meV_per_atom": 281, "magnetic_order": "ferromagnetic", "kind_of_order_is_decided_in_this_method": false}, "notes_on_the_results": {"notes": ["Every transition is moved up by 0.44 eV, which makes the least direct gap 1.47 eV, as in HSE06. That is also its band gap.", "The transition across r²SCAN+U+rVV10's least direct gap, at Γ, is forbidden or nearly so: its Kane energy 2|p|²/m is under 0.01 eV. The first transition at that point whose mean Kane energy is 1 eV or more lies 1.42 eV higher.", "Direct absorption that is under 1 per μm, but can still matter in a thick piece, begins at the least direct gap of 1.47 eV.", "Some polarisation reaches 1 per μm at 1.53 eV, but from 1.58 to 2.05 eV none does, and only at 2.10 eV do they all. By axis, it is first reached at 2.08 eV along a, 1.53 eV along b and 1.53 eV along c. In between, the strongest absorption falls back to 0.00 per μm, at 1.93 eV.", "Up to 8 eV, the mean ε₂, smoothed by 0.1 eV, has peaks of 5.2 at 3.3 eV and 4.5 at 7.1 eV.", "Light of 589 nm lies above the direct gap, so the index there is the real part of a complex one, which we haven't tested and which can change fast with the wavelength. The mean index rises by 0.3209 from 656 to 486 nm, for an Abbe number of 5.0, which doesn't count, since the crystal absorbs at or near those wavelengths.", "Sunlight (AM1.5G) offers 30.2 mA/cm² above the band gap of 1.47 eV, of which a film 500 nm thick on a mirror, with no reflection at its front, absorbs 16.3. With only the radiative loss of a perfect absorber with that gap, a film's efficiency would be 17.2%.", "A weaker band lies below the main absorption, and the onset at 1 per μm may be either's.", "The remaining notes are on the crystal's structure and ground state.", "The magnetic order is undecided, since the lowest states are too close to rank with confidence. The spins lie 7.2 Å or more apart and hardly couple, so they would be paramagnetic at all but the lowest temperatures.", "The gap in r²SCAN+U+rVV10 may be too narrow, but a U on Mo or W can also open a gap in a crystal that is really a metal."]}, "run_times": {"this_property": ["HSE06 single point, 2 runs (64 atoms, 4 k-points, spin-polarised): 3.2 to 5.7 min each on 32 vCPUs (Intel Xeon).", "PBEsol+U single point, 2 runs (64 atoms, 2 k-points, spin-polarised): 47 to 60 s each on 4 vCPUs (Intel Xeon).", "PBEsol+U search for the lowest filling of the orbitals (64 atoms, 2 k-points, spin-polarised, light settings): 9.8 min on 16 vCPUs (Intel Xeon).", "r²SCAN+U+rVV10 single point with independent-particle optics (64 atoms, 24 k-points, 12-point k-mesh for the optics, 618 bands, k·p interpolation between the k-points, spin-polarised): 13 min on 16 vCPUs (Intel Xeon).", "r²SCAN+U+rVV10 single point with independent-particle optics (64 atoms, 24 k-points, 1 k-point for the optics, 155 empty bands, spin-polarised): 17 min on 16 vCPUs (Intel Xeon).", "Together these used 16 vCPU-hours."]}}